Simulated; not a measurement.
{"formula": "Cu2NiSiSe4", "space_group": "Fmm2", "property": "relaxed structure and formation energy", "method": {"name": "r²SCAN", "program": "dft", "known_error": "On magnetic metals in our tests, it missed measured formation enthalpies by 0.08 eV per atom and volumes by 2% on average. Its competing phases and elements may have used any of our builds. Put on one zero, their energies agreed within 0.13 meV per atom in nine of ten, but about one magnetic run in fifty ended in another state."}, "notes": ["A learned potential took the relaxation's first steps, and DFT finished it. No distortion of lower symmetry was looked for, except any that an order of spins or orbitals brings, so the crystal may be unstable against one.", "The hull is built from a list of measured and predicted phases of these elements, in the same method. Most of those were relaxed by a learned potential and then loosely by DFT, which in a few left the potential's cell as it was.", "In our tests the cohesive energies of 22 transition metals missed by 0.4 eV per atom on average, and a compound carries its elements' errors in proportion.", "A label such as Se1 counts that element's sites, in the structure's order.", "Our list of phases has no other structure of this formula, so none was compared.", "Without a U, r²SCAN can turn an insulating sulfide or selenide with moments into a metal, as r²SCAN did GaV₄S₈ in our tests, though most such metals had no gap in HSE06 either.", "r²SCAN can give a metal moments that are too large, or that the real one lacks, and can choose the wrong order."], "caution": "Some of these results are doubtful; see the notes after them.", "values": {"formation_energy_eV_per_atom": -0.343, "energy_above_hull_meV_per_atom": 39, "cohesive_energy_eV_per_atom": 3.75, "band_gap_eV": 0.0, "states_at_fermi_level_per_eV_per_atom": 0.2, "unenhanced_sommerfeld_coefficient_mJ_per_K2_per_mol_of_atoms": 0.48, "density_g_per_cm3": 5.36, "volume_Å3_per_atom": 20.51, "magnetic_order": "antiferromagnetic", "kind_of_order_is_decided_in_this_method": true, "net_moment_μB_per_formula_unit": 0.0, "dimensions_of_bonding": 3, "is_polar": true, "nearest_neighbours_Å": {"Si–Se": 2.3, "Ni–Se": 2.38, "Cu–Se": 2.39}, "neighbours": {"Cu": "4 Se at 2.39 Å [CuSe₄ tetrahedron]", "Ni": "4 Se (2 at 2.38 and 2 at 2.43 Å) [NiSe₄ tetrahedron, angles 105 to 121°]", "Si": "4 Se (2 at 2.30 and 2 at 2.31 Å) [SiSe₄ tetrahedron]", "Se1": "1 Si at 2.30 Å, 1 Ni at 2.38 Å and 2 Cu at 2.39 Å", "Se2": "1 Si at 2.31 Å, 2 Cu at 2.39 Å and 1 Ni at 2.43 Å"}, "shortest_distances_of_other_pairs_Å": {"Cu–Ni": 3.78, "Cu–Cu": 3.83, "Cu–Si": 3.83, "Ni–Si": 3.83}, "lowest_mixture_of_other_formulas": [{"formula": "Cu3SiSe4", "space_group": "I-42m", "share_of_atoms": 0.667, "formation_energy_eV_per_atom": -0.36, "structure_is_from": "OQMD"}, {"formula": "Ni3Se4", "space_group": "Fd-3m", "share_of_atoms": 0.208, "formation_energy_eV_per_atom": -0.368, "structure_is_from": "the Materials Project"}, {"formula": "SiSe2", "space_group": "P2_1/c", "share_of_atoms": 0.071, "formation_energy_eV_per_atom": -0.526, "structure_is_by_analogy": true}, {"formula": "Ni2Si", "space_group": "Pnma", "share_of_atoms": 0.054, "formation_energy_eV_per_atom": -0.529, "structure_is_from": "the Materials Project"}], "energy_above_that_mixture_meV_per_atom": 39}, "structure": {"cell": {"a": 7.658, "b": 7.923, "c": 10.821}, "sites": [["Cu", "8b", 0.25, 0.25, 0], ["Ni", "4a", 0, 0, 0.2398], ["Si", "4a", 0, 0, 0.7539], ["Se", "8c", 0, 0.2383, 0.6318], ["Se", "8d", 0.2477, 0, 0.8762]], "relaxed_in": "r²SCAN", "before_relaxation": {"source": "a calculated one from the Alexandria database", "space_group": "I-42m", "cell": {"a": 5.504, "c": 10.956}, "sites": [["Cu", "4d", 0, 0.5, 0.25], ["Ni", "2a", 0, 0, 0], ["Si", "2b", 0, 0, 0.5], ["Se", "8i", 0.2492, 0.2492, 0.3791]]}}, "notes_on_the_results": {"notes": ["The states at the Fermi level are averaged over about 0.1 eV. Its bands overlap so little that this average may be what gives it most of them, so they and the Sommerfeld coefficient are only rough.", "The crystal's relaxation began in space group I-42m with 8 atoms in the primitive cell, and didn't keep that symmetry.", "Through its 4 Se, Cu shares corners with 4 Cu (Cu–Se–Cu 107 to 112°), 4 Ni and 4 Si. Through its 4 Se, Ni shares corners with 8 Cu and 4 Si. Through its 4 Se, Si shares corners with 8 Cu and 4 Ni.", "The formation energy is relative to fcc Cu, ferromagnetic fcc Ni, diamond Si and trigonal Se.", "The SiSe₂ in the mixture lies 9 meV per atom below a measured form, which is in space group Ibam (COD 2107125).", "It has no gap, as the valence and conduction bands overlap, by at least 0.07 eV."]}, "run_times": {"relaxation_and_ground_state": ["The learned potential PET-OMat, first guess at the structure, which DFT may not use (8 atoms): 10 s on 4 vCPUs (AMD EPYC).", "r²SCAN single point, 10 runs: from 10 s (8 atoms, 75 k-points, spin-polarised, light settings) to 54 s (8 atoms, 600 k-points, spin-polarised) on 4 vCPUs (AMD EPYC), summing to 3.9 min.", "r²SCAN single point, 9 runs (spin-polarised): from 27 s (16 atoms, 128 k-points, light settings) to 4.8 min (32 atoms, 256 k-points) on 16 vCPUs (AMD EPYC), summing to 17 min.", "r²SCAN relaxation, 7 runs (spin-polarised): from 12 s (8 atoms, 245 k-points, 5 steps) to 5.1 min (32 atoms, 72 k-points, 6 steps) on 16 vCPUs (AMD EPYC), summing to 16 min.", "r²SCAN single point with band energies, 3 runs (32 atoms, 256 k-points, spin-polarised): from 5.5 min (bands at 15 k-points) to 10 min (bands at 214 k-points) on 16 vCPUs (AMD EPYC), summing to 22 min.", "Together these used 15 vCPU-hours."]}}